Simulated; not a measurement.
{"formula": "HfRuGa", "space_group": "P-62m", "property": "Mössbauer parameters", "of": {"nucleus": "99Ru"}, "method": {"name": "r²SCAN", "program": "dft", "known_error": "In our tests its isomer shifts missed 11 measured ones by 0.06 mm/s on average, of a range of 1.9."}, "notes": ["The parameters are for atoms at rest. Velocities are for the γ ray of 89.4 keV. The coupling is eQVzz, for the excited level's tabulated quadrupole moment Q of +231 mb (Stone, IAEA, INDC(NDS)-0833, 2021). A site's number counts its element's sites in the structure's order.", "The isomer shift is against Ru metal, from the density at the nucleus by a straight line that is fitted to the measured shifts of 11 sites. Four of those are complex ions, which we calculated in salts of our own choice. We haven't compared this nucleus's calculated couplings with measured ones.", "Spin–orbit coupling is left out, which can move the gradients at and beside Hf. In our tests it moved some heavy elements' by next to nothing, and Bi's in Bi₂Se₃ by over half."], "structure": {"cell": {"a": 7.262, "c": 3.248}, "sites": [["Hf", "3f", 0.3902, 0, 0], ["Ru", "1a", 0, 0, 0], ["Ru", "2d", "1/3", "2/3", 0.5], ["Ga", "3g", 0.7249, 0, 0.5]], "relaxed_in": "r²SCAN", "starting_structure": "a calculated one from the Alexandria database"}, "values": {"sites": {"Ru1": {"isomer_shift_mm_per_s": -0.32, "quadrupole_coupling_mm_per_s": 1.04, "Vzz_1e21_V_per_m2": 13.5, "asymmetry": 0, "Vzz_axis": "along c"}, "Ru2": {"isomer_shift_mm_per_s": 0.0, "quadrupole_coupling_mm_per_s": 0.51, "Vzz_1e21_V_per_m2": 6.54, "asymmetry": 0, "Vzz_axis": "along c"}}, "mean_isomer_shift_mm_per_s": -0.11}, "ground_state": {"method": "r²SCAN", "program": "dft", "energy_above_hull_meV_per_atom": 63, "magnetic_order": "none"}, "notes_on_the_results": {"notes": ["By Löwdin's projections, Ru1's d orbitals hold 7.49 electrons, and dxy + dx²−y² − (dxz + dyz)/2 − dz² is +0.25, with z along the axis of Vzz; Ru2's d orbitals hold 7.45 electrons, and dxy + dx²−y² − (dxz + dyz)/2 − dz² is +0.05, with z along the axis of Vzz. These counts move charge from anions to cations, so they compare only between sites with like neighbours, and to about 0.03 electron. A positive imbalance makes Vzz more positive, but uneven p orbitals, which aren't counted, often outweigh it.", "The remaining notes are on the crystal's structure and ground state.", "The crystal lies 63 meV per atom above another structure of this formula, one built by analogy with a form of HfRuSi, in space group P-62m too but with its atoms arranged differently."]}, "run_times": {"this_property": ["r²SCAN single point with electric field gradients (9 atoms, 3,600 k-points): 48 s on 16 vCPUs (Intel Xeon).", "r²SCAN single point with electric field gradients (9 atoms, 1,620 k-points): 86 s on 4 vCPUs (Intel Xeon).", "r²SCAN single point (9 atoms, 735 k-points): 64 s on 4 vCPUs (Intel Xeon).", "Together these used 23 vCPU-minutes."]}}